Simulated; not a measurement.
{"formula": "Mg2InVN4", "space_group": "Pmn2_1", "property": "Seebeck coefficient against doping and temperature", "of": {"carriers": "holes"}, "method": {"name": "Boltzmann equation at a constant relaxation time, on HSE06's bands with spin–orbit coupling, as our own script fitted them to its levels and r²SCAN's", "program": "The DFT code and BoltzTraP2 26.3.1", "known_error": "In our only tests with gaps over 1 eV in r²SCAN, on three oxides and TiCoSb, whose gaps reach 2.2 eV, it fell short of all 14 measured coefficients, typically by a third."}, "notes": ["BoltzTraP2 interpolated the bands from 214 k-points that symmetry leaves distinct, and misses further points near the edges by about 1 meV.", "Each mass is that of one parabolic band with as many holes and the same conductivity or Seebeck coefficient.", "The values without an axis are for grains of all orientations side by side.", "While one sign of carrier conducts, the coefficient depends on how the relaxation time changes with energy, and not on its length. The second set of values has scattering in proportion to the density of states, which in doped crystals missed measurements by more, nearly always falling short, and sometimes had the wrong sign.", "Doping only moves the Fermi level in the static crystal's bands, which is crude at 10²¹ per cm³. Phonon drag and polarons are left out, and whether the crystal can be so doped or so heated isn't calculated.", "The remaining notes are on the crystal's structure and ground state.", "The gap in r²SCAN is typically 20 to 30% too narrow, by our tests."], "caution": "Some of these results are doubtful; see the notes after them.", "values": {"net_doping_per_cm3": [1e+18, 1e+19, 1e+20, 1e+21], "seebeck_coefficient_microvolt_per_K": {"300 K": [624, 428, 246, 100], "600 K": [742, 544, 348, 167], "900 K": [802, 603, 406, 216]}, "seebeck_coefficient_with_scattering_by_density_of_states_microvolt_per_K": {"300 K": [499, 304, 131, 44], "600 K": [637, 440, 248, 90], "900 K": [714, 515, 320, 141]}, "seebeck_coefficient_by_axis_microvolt_per_K": {"a": {"300 K": [632, 435, 253, 97], "600 K": [731, 533, 336, 147], "900 K": [776, 578, 380, 186]}, "b": {"300 K": [598, 401, 219, 74], "600 K": [722, 524, 330, 161], "900 K": [797, 599, 402, 219]}, "c": {"300 K": [632, 435, 254, 122], "600 K": [775, 577, 382, 205], "900 K": [842, 644, 446, 256]}}, "conductivity_over_relaxation_time_1e18_per_ohm_m_s": {"300 K": [0.017, 0.17, 1.6, 13], "600 K": [0.012, 0.12, 1.2, 11], "900 K": [0.0095, 0.095, 0.94, 8.6]}, "conductivity_over_relaxation_time_by_axis_1e18_per_ohm_m_s": {"a": {"300 K": [0.028, 0.28, 2.7, 23], "600 K": [0.02, 0.2, 2.0, 17], "900 K": [0.014, 0.14, 1.4, 12]}, "b": {"300 K": [0.012, 0.12, 1.1, 6.5], "600 K": [0.0069, 0.069, 0.67, 5.2], "900 K": [0.005, 0.05, 0.49, 4.4]}, "c": {"300 K": [0.012, 0.12, 1.2, 10], "600 K": [0.01, 0.1, 1.0, 9.7], "900 K": [0.0094, 0.094, 0.94, 9.2]}}, "fermi_level_below_the_valence_band_top_eV": {"300 K": [-0.11, -0.05, 0.02, 0.11], "600 K": [-0.3, -0.19, -0.06, 0.08], "900 K": [-0.53, -0.35, -0.17, 0.02]}, "conductivity_mass_in_electron_masses": {"300 K": [1.6, 1.6, 1.7, 2.1], "600 K": [2.3, 2.3, 2.3, 2.7], "900 K": [3.0, 3.0, 3.0, 3.3]}, "seebeck_mass_in_electron_masses": {"300 K": [2.7, 2.8, 3.0, 3.6], "600 K": [3.4, 3.4, 3.5, 3.6], "900 K": [3.6, 3.6, 3.6, 3.7]}, "highest_power_factor_over_relaxation_time_1e10_W_per_m_K2_s": {"300 K": 14, "600 K": 30, "900 K": 40}, "doping_at_that_power_factor_per_cm3": {"300 K": 5e+20, "600 K": 1e+21, "900 K": 1e+21}, "seebeck_coefficient_at_that_power_factor_microvolt_per_K": {"300 K": 138, "600 K": 167, "900 K": 216}, "gap_of_these_bands_eV": 3.49}, "structure": {"cell": {"a": 6.659, "b": 5.797, "c": 5.313}, "sites": [["Mg", "4b", 0.2481, 0.1677, 0], ["In", "2a", 0, 0.3444, 0.4987], ["V", "2a", 0, 0.6735, 0.9933], ["N", "2a", 0, 0.3722, 0.0898], ["N", "2a", 0, 0.6846, 0.6562], ["N", "4b", 0.2236, 0.8234, 0.1064]], "relaxed_in": "r²SCAN", "starting_structure": "a calculated one from the Alexandria database"}, "ground_state": {"method": "r²SCAN", "program": "dft", "energy_above_hull_meV_per_atom": 10, "magnetic_order": "none"}, "notes_on_the_results": {"notes": ["The bands are r²SCAN's, corrected by a fit to HSE06's own levels at 40 k-points. Near the edges the fit misses a point that is left out of it by about 5 meV, on average.", "The bands have a gap of 3.49 eV, against a gap of 2.67 eV in r²SCAN with spin–orbit coupling.", "Within 0.3 eV of their top, the valence bands have maxima at the zone-boundary point k = (0, 0.5, 0) (one valley), at a point near k = (0, 0, 0.29) (2 valleys, 0.04 eV lower), at the zone-boundary point k = (0.5, 0, 0.5) (one valley, 0.15 eV lower), at the zone-boundary point k = (0.5, 0, 0.5) (one valley, 0.17 eV lower) and further off at other points. Here k is in the reciprocal axes of the conventional cell. Valleys with a barrier of under 15 meV between them count as one.", "The highest power factor is sought among the dopings of 10¹⁷ to 10²¹ per cm³ that give the coefficient the carriers' own sign, and leave the Fermi level within 0.5 eV of the gap. At 600 and 900 K it is still rising at one of those limits."]}, "run_times": {"this_property": ["r²SCAN+SOC single point with band energies, 7 runs (16 atoms, 48 k-points): from 17 s (bands at 19 k-points) to 55 s (bands at 90 k-points) on 16 vCPUs (Intel Xeon), summing to 3.7 min.", "Gaussian-process model of a hybrid's correction to the bands, 3 runs: 2 to 4 s each on 4 vCPUs (AMD EPYC), summing to 9 s.", "HSE06+SOC single point with band energies, 2 runs (16 atoms, 24 k-points, light settings): 1.9 min (bands at 18 k-points) and 5.8 min (bands at 12 k-points) on 16 vCPUs.", "BoltzTraP2, band interpolation and Boltzmann transport (16 atoms, 28 bands, 214 irreducible k-points): 8 s on 4 vCPUs (AMD EPYC).", "BoltzTraP2, band interpolation and search for valleys (16 atoms, 28 bands, 214 irreducible k-points): 4 s on 4 vCPUs (AMD EPYC).", "Together these used 3.1 vCPU-hours."]}}